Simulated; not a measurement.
{"formula": "Zn2BeO3", "space_group": "Imm2", "property": "point defect", "of": {"defect": "Li on Be's site"}, "method": {"name": "DD-RSH-CAM supercell at one k-point, with the atoms held where r²SCAN left them after a search in PBEsol, and corrected for its size", "program": "VASP 6.6.1, with our DFT code for the band gap and the permittivities, and pydefect 0.10.1 for the correction", "known_error": "Four deep acceptors' levels were 0.4 to 1.2 eV deeper than measured."}, "notes": ["Charges from +1 to −1 were calculated, in a supercell of 96 atoms whose images lie 10.6 Å apart. There, at one mean-value k-point, away from Γ, VASP relaxed nine defect structures with PBEsol, and then, with r²SCAN, the best at each charge that the defect held. A relaxation stops, often at its first step in the second functional, once it is predicted to gain under 4 meV more in the first or 8 meV in the second, and that gain is counted. One that runs out of steps may have up to 50 meV left. The size correction (after Kumagai and Oba) uses a static permittivity of 8.0 to 10.5 by axis.", "VASP then ran DD-RSH-CAM on four of the defect's structures and on the perfect cell, with the atoms held. Those are the states that were stable in r²SCAN or might become so, and the hybrid hasn't tested any other charge. The valence-band top is the perfect cell's highest level, moved by r²SCAN's step from its k-point to the true top, and the gap of 5.2 eV is DD-RSH-CAM's by our DFT code. DD-RSH-CAM's share of exact exchange falls from 100% at short range to 26% at long range, which is the inverse of the crystal's electronic permittivity, and is half way between at 0.3 Å.", "This Li has no valence electron left to give once the defect's charge is −1, so at +1 the further holes are on the host's atoms. Only the nearest neighbours are listed, so longer bonds may be left out.", "The remaining notes are on the crystal's structure and ground state.", "The gap of an oxide of Zn, Cd, In or tetravalent Sn in r²SCAN is often half the real one."], "caution": "Some of these results are doubtful; see the notes after them.", "structure": {"cell": {"a": 2.985, "b": 9.104, "c": 4.371}, "sites": [["Zn", "4d", 0, 0.3382, 0], ["Be", "2a", 0, 0, 0.0028], ["O", "2b", 0, 0.5, 0.298], ["O", "4d", 0, 0.1483, 0.2114]], "relaxed_in": "r²SCAN", "starting_structure": "a calculated one from the Alexandria database"}, "values": {"host_band_gap_eV": 5.16, "stable_charges": [1, 0, -1], "further_charges_may_be_stable": true, "transition_levels": [{"charges": "+1/0", "above_valence_band_eV": 1.22, "below_conduction_band_eV": 3.94}, {"charges": "0/-1", "above_valence_band_eV": 1.3, "below_conduction_band_eV": 3.86}]}, "ground_state": {"method": "r²SCAN", "program": "our DFT code", "energy_above_hull_meV_per_atom": 64, "magnetic_order": "none"}, "notes_on_the_results": {"notes": ["As the Fermi level rises through the gap, the defect's charge goes from +1 to 0, then −1. (+1/0) lies 1.22 eV above the valence-band top and 3.94 eV below the conduction-band bottom. (0/−1) lies 1.30 eV above the valence-band top and 3.86 eV below the conduction-band bottom.", "Counting from the valence-band top, the study from r²SCAN's energies, in HSE06's gap of 3.6 eV, has (0/−1) at 0.67 eV. That puts (0/−1) 2.90 eV below HSE06's conduction-band bottom. That study's energy at a charge of 0 isn't plain r²SCAN's, whose self-interaction tends to spread a carrier. The trapped hole's energy is taken from its orbital, as calculated in the same structure without that carrier.", "At a charge of −1, it has 4 O at 1.85 to 1.99 Å, where Be had 4 O at 1.63 to 1.74 Å. At a charge of 0, with one unpaired electron and 74% of the atoms' spin on one O, it has 4 O at 1.83 to 2.02 Å, where Be had 4 O at 1.63 to 1.74 Å. At a charge of +1, it has 4 O at 1.82 to 1.87 Å, where Be had 4 O at 1.63 to 1.74 Å, and lies 0.4 Å off the site, and two O have formed a bond of 1.54 Å.", "At a charge of +1, DD-RSH-CAM leaves a force of 1.6 eV/Å, net of any in the perfect cell, on an atom, so that state might gain up to some tenths of an eV by relaxing. With self-interaction taken out, the study in r²SCAN traps a hole 0.67 eV from the valence-band top, at a charge of 0. Methods can differ by half an eV or more on such a carrier, even on one structure.", "No starting structure put a second hole into the first one's distortion, so a state with two may lie lower than any here, which would deepen its level or add one.", "The charge 0 is stable by only 0.04 eV, which is within this method's error, so it may not be stable at all. In our tests on nine oxides of Zn, Cd or main-group metals, DD-RSH-CAM's gap was always wider than the measured one, by 0.7 eV on average. So this gap may be too wide, and levels may lie nearer one edge or both than is given."]}, "run_times": {"this_property": ["Our DFT code, r²SCAN DFPT permittivity and Born charges with their ground state (6 atoms, 243 k-points, further k-points of its own for the field's response): 22 s on 4 vCPUs (AMD EPYC).", "Our DFT code, RPA@r²SCAN dielectric matrix at one q-point with its ground state (6 atoms, 9 k-points, 533 empty bands, 150 eV screening cutoff): 8 s on 4 vCPUs (AMD EPYC).", "Our DFT code, DD-RSH-CAM single point (6 atoms, 144 k-points): 9 s on 16 vCPUs (AMD EPYC).", "Our DFT code, r²SCAN single point (6 atoms, 144 k-points): 5 s on 4 vCPUs (Intel Xeon 6975P-C).", "Our DFT code, HSE06 single point (6 atoms, 144 k-points): 10 s on 16 vCPUs (AMD EPYC).", "Our DFT code, r²SCAN single point with band energies (6 atoms, 384 k-points, bands at 4 k-points): 4 s on 4 vCPUs (AMD EPYC).", "Our DFT code, r²SCAN DFPT Γ-point phonons, permittivity and Born charges with their ground state (6 atoms, 243 k-points, further k-points of its own for the field's response): 36 s on 4 vCPUs (Intel Xeon 6975P-C).", "pydefect, finite-size charge corrections, 17 runs: 2 to 4 s each on 4 vCPUs (AMD EPYC), summing to 48 s.", "Its runs, timed or not, include those on the perfect crystal, and the semilocal search for the defect's structures."]}}